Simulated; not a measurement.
{"formula": "CaCN2", "space_group": "R-3m", "property": "electric field gradients and quadrupole couplings", "method": {"name": "r²SCAN", "program": "dft", "known_error": "In our tests on 74 crystals, 83 quadrupole couplings of various elements lay typically 10% from the measured ones, and within 25% four times in five, though small ones can be far off."}, "notes": ["The gradients are for atoms at rest. Vzz is the tensor's principal value of largest size. A coupling is the size of eQVzz/h, for the isotope's tabulated quadrupole moment Q (Stone, IAEA, INDC(NDS)-0833, 2021).", "The remaining notes are on the crystal's structure and ground state.", "The gap in r²SCAN is typically 20 to 30% too narrow, by our tests."], "values": {"sites": {"Ca": {"Vzz_1e21_V_per_m2": 2.13, "asymmetry": 0.0, "isotope": "43Ca", "quadrupole_coupling_size_MHz": 2.1, "highest_NQR_line_MHz": 0.451}, "C": {"Vzz_1e21_V_per_m2": -4.27, "asymmetry": 0.0}, "N": {"Vzz_1e21_V_per_m2": 1.49, "asymmetry": 0.0, "Vzz_axis": "along c (towards a neighbouring C)", "isotope": "14N", "quadrupole_coupling_size_MHz": 0.736, "highest_NQR_line_MHz": 0.552}}}, "structure": {"cell": {"a": 3.683, "c": 14.795}, "sites": [["Ca", "3a", 0, 0, 0], ["C", "3b", 0, 0, 0.5], ["N", "6c", 0, 0, 0.417]], "relaxed_in": "r²SCAN", "starting_structure": "a measured one from the Crystallography Open Database"}, "ground_state": {"method": "r²SCAN", "program": "dft", "energy_above_hull_meV_per_atom": 0, "magnetic_order": "none"}, "notes_on_the_results": {"notes": ["By Löwdin's projections, N's p orbital along the axis of Vzz holds 1.34 electrons, and the two across it 1.42 each on average. These counts move charge from anions to cations, so they compare only between sites with like neighbours, and to about 0.03 electron. So small an imbalance says little about the gradient."]}, "run_times": {"this_property": ["r²SCAN single point with electric field gradients (4 atoms, 700 k-points): 3 s on 4 vCPUs (Intel Xeon).", "r²SCAN single point (4 atoms, 700 k-points): 2 s on 4 vCPUs (AMD EPYC).", "Together these used 20 vCPU-seconds."]}}